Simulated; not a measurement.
{"formula": "AuGeTe", "space_group": "P1", "property": "electric field gradients and quadrupole couplings", "method": {"name": "r²SCAN+rVV10", "program": "dft", "known_error": "These runs use's own PAW data, which differ from the ground state's."}, "notes": ["The gradients are for atoms at rest. Vzz is the tensor's principal value of largest size. A coupling is the size of eQVzz/h, for the isotope's tabulated quadrupole moment Q (Stone, IAEA, INDC(NDS)-0833, 2021). A site's number counts its element's sites in the structure's order.", "Spin–orbit coupling is left out, which can move the gradients at and beside Au and Te. In our tests it moved some heavy elements' by next to nothing, and Bi's in Bi₂Se₃ by over half."], "caution": "Some of these results are doubtful; see the notes after them.", "structure": {"cell": {"a": 4.436, "b": 5.6, "c": 6.716, "alpha": 103.23, "beta": 93.09, "gamma": 98.3}, "sites": [["Au", "1a", 0, 0, 0], ["Au", "1a", 0.3563, 0.3625, 0.5356], ["Ge", "1a", 0.0511, 0.4147, 0.2321], ["Ge", "1a", 0.6743, 0.6727, 0.3868], ["Te", "1a", 0.4065, 0.697, 0.0201], ["Te", "1a", 0.8259, 0.1169, 0.6435]], "relaxed_in": "r²SCAN+rVV10", "starting_structure": "a calculated one from the Alexandria database"}, "values": {"sites": {"Au1": {"Vzz_1e21_V_per_m2": 20.8, "asymmetry": 0.62, "Vzz_axis": "at 74° to its shortest bond (to Ge)", "isotope": "197Au", "quadrupole_coupling_size_MHz": 275, "highest_NQR_line_MHz": 146}, "Au2": {"Vzz_1e21_V_per_m2": 28.5, "asymmetry": 0.32, "Vzz_axis": "at 59° to its shortest bond (to Ge)", "isotope": "197Au", "quadrupole_coupling_size_MHz": 377, "highest_NQR_line_MHz": 192}, "Ge1": {"Vzz_1e21_V_per_m2": -12.2, "asymmetry": 0.76, "isotope": "73Ge", "quadrupole_coupling_size_MHz": 57.9, "highest_NQR_line_MHz": 9.19}, "Ge2": {"Vzz_1e21_V_per_m2": 10.1, "asymmetry": 0.67, "isotope": "73Ge", "quadrupole_coupling_size_MHz": 48.1, "highest_NQR_line_MHz": 7.72}, "Te1": {"Vzz_1e21_V_per_m2": -26.8, "asymmetry": 0.96}, "Te2": {"Vzz_1e21_V_per_m2": 27.4, "asymmetry": 0.33}}}, "ground_state": {"method": "r²SCAN+rVV10", "program": "dft", "energy_above_hull_meV_per_atom": 115, "magnetic_order": "none"}, "notes_on_the_results": {"notes": ["By Löwdin's projections in the DFT code, Au1's d orbitals hold 9.73 electrons, and dxy + dx²−y² − (dxz + dyz)/2 − dz² is −0.05, with z along the axis of Vzz; Au2's d orbitals hold 9.63 electrons, and dxy + dx²−y² − (dxz + dyz)/2 − dz² is −0.12, with z along the axis of Vzz. These counts move charge from anions to cations, so they compare only between sites with like neighbours, and to about 0.03 electron. A positive imbalance makes Vzz more positive, but uneven p orbitals, which aren't counted, often outweigh it.", "The gradient at Au1 and Au2 is less sure than the known error says. Those of linear gold(I) were 11 to 38% too small, and those of square-planar gold(III) up to 1.9 mm/s off, most of all where the measured one is near zero.", "At Ge1, Ge2, Te1 and Te2, a coarser mesh of k-points may change the gradient by up to a quarter, or by 0.04 × 10²¹ V/m² where it is small.", "Where the asymmetry is near 1, Vzz's sign and axis say little.", "The remaining notes are on the crystal's structure and ground state.", "Another structure of this formula, one from Alexandria in space group Pmn2_1, lies 77 meV per atom below the crystal.", "The ground state's bands, in r²SCAN+rVV10, touch or overlap only slightly, and that functional can close a real gap."]}, "run_times": {"this_property": ["r²SCAN+rVV10 single point with electric field gradients (6 atoms, 2,717 k-points): 74 s on 16 vCPUs (Intel Xeon).", "r²SCAN+rVV10 single point with electric field gradients on a coarser k-mesh as a check (6 atoms, 1,280 k-points): 70 s on 16 vCPUs (Intel Xeon).", "r²SCAN+rVV10 single point (6 atoms, 594 k-points): 31 s on 16 vCPUs (Intel Xeon).", "Together these used 47 vCPU-minutes."]}}